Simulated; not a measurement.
{"formula": "Pd3Te", "space_group": "Fm-3m", "property": "plasma frequency and Fermi velocity", "method": {"name": "r²SCAN", "program": "The DFT code and BoltzTraP2 26.3.1", "known_error": "In our tests on 28 metals, its plasma frequencies missed the measured ones by 13% in the median and were mostly too high, most of all in the magnets Fe and FeSn, at 1.7 and 2.6 times the measured."}, "notes": ["BoltzTraP2 interpolated the bands from 120 irreducible k-points. The sums over the Fermi surface are at 300 K, without spin–orbit coupling. The plasma frequency is Drude's, unscreened. All electrons are taken to have one mean free path λ, which isn't calculated. Correlations that make electrons heavier are left out."], "caution": "The crystal's structure or ground state is in some doubt; see the notes after the results.", "values": {"plasma_frequency_eV": 5.91, "rms_fermi_velocity_1e5_m_per_s": 7.43, "resistivity_times_mean_free_path_1e-16_ohm_m2": 10.6}, "structure": {"cell": {"a": 6.456}, "sites": [["Pd", "4a", 0, 0, 0], ["Pd", "8c", 0.25, 0.25, 0.25], ["Te", "4b", 0.5, 0.5, 0.5]], "relaxed_in": "r²SCAN", "starting_structure": "a calculated one from the Alexandria database"}, "ground_state": {"method": "r²SCAN", "program": "dft", "energy_above_hull_meV_per_atom": 60, "magnetic_order": "none"}, "notes_on_the_results": {"notes": ["On their own k-mesh, these sums have 0.41 states per eV and atom at the Fermi level.", "The remaining notes are on the crystal's structure and ground state.", "Another structure of this formula, one from Alexandria in space group I-4, lies 24 meV per atom below the crystal."]}, "run_times": {"this_property": ["r²SCAN single point with band energies, 3 runs (4 atoms, 9×9×9 k-mesh): from 6 s (bands at 47 k-points) to 14 s (bands at 320 k-points) on 4 vCPUs (AMD EPYC), summing to 28 s.", "BoltzTraP2, band interpolation and Boltzmann transport, 2 runs (4 atoms, 3 bands): 15 s (47 irreducible k-points) and 15 s (120 irreducible k-points) on 4 vCPUs (AMD EPYC).", "Together these used 3.9 vCPU-minutes."]}}